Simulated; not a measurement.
{"material": "YIn", "space_group": "Pm-3m (221)", "method": "Plane-wave PAW DFT in our DFT code, on a perfect, fully ordered crystal, which may really be disordered, or stable only at another pressure or temperature. The main method, r²SCAN, relaxed it at 0 K within its space group, and searched its primitive cell for a lower electronic or magnetic state. Its Fermi surface is in r²SCAN, PBEsol, LAK (the meta-GGA of Lebeda, Aschebrock and Kümmel), HSE06 and r²SCAN with spin–orbit coupling, all from that structure and any moments, with no further search. Spin–orbit coupling is left out unless it's named. The interpolated bands were cut into sheets at a row of energies, for a thermal mean at 295 K, and Chambers's formula was summed over the electrons' semiclassical orbits on them, without magnetic breakdown. Except in any section on phonons, the scattering isn't calculated. Every state is assumed to have either the same mean free path λ or the same relaxation time, whose size then cancels from the weak-field Hall coefficient.", "definitions": "The Hall tensor R is that of E = (R B) × J, and is negative for electrons. Its mean is a third of its trace. The Hall density is 1/|eR|, from that mean, and counts the carriers only for a single round pocket. ρλ is the resistivity times an equal path, and its mean is that of the mean conductivity. The Hall mobility is the size of the mean R over the mean resistivity, so in an anisotropic metal it mixes directions. It's left out where the anisotropy is extreme, or puts it above the mobility for every choice of axes. The ballistic conductance is per area of the named plane. x lies along a, y in the plane of a and b, and z at right angles to both.", "tests": "Our tests, as shares of a Hall tensor's largest component (or of 0.5e-10 m³/C, if that is more), for assumed scattering: in the main method, finer meshes and sheets moved about 4,000 metals' tensors at 0 K by a median 0.3%, about one in 100 by over 10%, and the worst by 56%. Our own sum over the triangles stands in for the orbits where the usual sheets failed, where ρλ differs over tenfold between directions, or where the tensors at 0 and 295 K lie very far apart. In PBEsol, VASP with BoltzTraP2 repeated 131 cells of up to 8 atoms within a median 2.5% for equal paths and 5% for equal times, though a tenth were over about 20% off, and the worst 73%. The finer settings moved the mean transverse magnetoresistance at 100 T nm by a median 0.3% of itself and up to 20%, where it's over 0.001%. HSE06's k-mesh is twice as coarse as the others', and neither it nor the phonons' meshes were tested.", "lab_check": "Our Hall coefficients missed their lab check, which was fixed beforehand for equal paths. In 15 nonmagnetic compounds at room temperature, two of them silicides and none an aluminide, the main method's differed from the measured ones by a median 59%, with one sign wrong, and 5 of 14 elements' signs were wrong too. For equal times the compounds' differed by 57%, with no sign wrong. With the phonons' own scattering they differed by 39%, with no sign wrong, in the 14 that gave a value. Most of the measurements are of films or were read off figures, and three doubtful ones were left out. Other studies of three of our worst misses, which we looked for only afterwards, differ from those used by up to tenfold and lie nearer to ours, so these figures may overstate our errors up to twofold.", "series": ["The In–Y system: Hall coefficients", "Crystals in Pm-3m with 1 In and 1 X in the primitive cell: Hall coefficients", "Crystals in Pm-3m with 1 Y and 1 X in the primitive cell: Hall coefficients"], "with_the_phonons'_scattering": {"method": "The linearised Boltzmann equation was solved at 295 K, at each functional's own 0 K lattice and without spin–orbit coupling, with harmonic phonons and their couplings from density-functional perturbation theory. It leaves out thermal expansion, anharmonicity, defects and all other scattering. The mean free path is ρλ over the resistivity, averaged over three axes.", "by_method": {"r²SCAN": {"Hall_coefficient_1e-10_m3_C": -7.94, "resistivity_uohm_cm": 28.7, "mean_free_path_nm": 7.8, "Hall_mobility_cm2_V_s": 28.0, "cell_lengths_A": [3.755, 3.755, 3.755]}, "PBEsol": {"Hall_coefficient_1e-10_m3_C": -10.2, "resistivity_uohm_cm": 27.8, "mean_free_path_nm": 8.4, "Hall_mobility_cm2_V_s": 37.0, "cell_lengths_A": [3.706, 3.706, 3.706]}, "RPBE": {"Hall_coefficient_1e-10_m3_C": -8.05, "resistivity_uohm_cm": 28.4, "mean_free_path_nm": 7.19, "Hall_mobility_cm2_V_s": 28.0, "cell_lengths_A": [3.809, 3.809, 3.809]}}, "the_resistivity's_lab_check": "This method missed its lab check. At room temperature the main method differed from the measured phonon-limited resistivities of 10 compounds by a factor of 1.6 on average (7 too low). Studies of one compound can differ by 70%. It differed from 16 less certain values, most of which include defects' resistance, by a factor of 1.9 on average (15 too low)."}, "Hall_coefficient_at_295_K_for_assumed_scattering_1e-10_m3_C": {"r²SCAN": {"equal_mean_free_paths": -6.12, "equal_relaxation_times": -11.8}, "PBEsol": {"equal_mean_free_paths": -6.01, "equal_relaxation_times": -13.1}, "LAK": {"equal_mean_free_paths": -6.47, "equal_relaxation_times": -12.2}, "HSE06": {"equal_mean_free_paths": -5.92, "equal_relaxation_times": -9.66}, "r²SCAN with spin–orbit coupling": {"equal_mean_free_paths": -6.16, "equal_relaxation_times": -11.9}}, "its_mean_for_equal_paths": {"sign": "All 5 methods with a value have it negative, though they share that assumption.", "range_across_methods_1e-10_m3_C": 0.55, "as_percent_of_their_mean_size": 9.0}, "from_that_mean": {"r²SCAN": {"sign": "as of electrons", "Hall_density_1e22_per_cm3": 1.02, "Hall_density_per_atom": 0.27, "Hall_mobility_for_each_nm_of_path_cm2_V_s": 2.73}, "PBEsol": {"sign": "as of electrons", "Hall_density_1e22_per_cm3": 1.04, "Hall_density_per_atom": 0.275, "Hall_mobility_for_each_nm_of_path_cm2_V_s": 2.79}, "LAK": {"sign": "as of electrons", "Hall_density_1e22_per_cm3": 0.964, "Hall_density_per_atom": 0.255, "Hall_mobility_for_each_nm_of_path_cm2_V_s": 2.64}, "HSE06": {"sign": "as of electrons", "Hall_density_1e22_per_cm3": 1.05, "Hall_density_per_atom": 0.279, "Hall_mobility_for_each_nm_of_path_cm2_V_s": 2.79}, "r²SCAN with spin–orbit coupling": {"sign": "as of electrons", "Hall_density_1e22_per_cm3": 1.01, "Hall_density_per_atom": 0.268, "Hall_mobility_for_each_nm_of_path_cm2_V_s": 2.73}}, "by_band_in_r²SCAN_for_equal_paths": {"about": "The bands near the Fermi level, upwards in energy, but for those with next to no part. Two that a screw axis sticks together on a face of the zone count as one.", "bands": [{"percent_of_the_conductivity": 43.2, "part_of_the_mean_Hall_coefficient_1e-10_m3_C": 5.28}, {"percent_of_the_conductivity": 56.8, "part_of_the_mean_Hall_coefficient_1e-10_m3_C": -11.4}]}, "magnetoresistance": {"about": "The rise of the resistivity in a field, in % and to no finer than 0.001, for equal paths. It depends only on the field times the path. A mean is over fields and currents along x, y and z. These values have no lab check.", "transverse_mean": {"r²SCAN": {"100 T nm": 0.74, "1000 T nm": 49.0}, "PBEsol": {"100 T nm": 0.73, "1000 T nm": 49.0}, "LAK": {"100 T nm": 0.79, "1000 T nm": 50.0}, "HSE06": {"100 T nm": 0.71, "1000 T nm": 49.0}, "r²SCAN with spin–orbit coupling": {"100 T nm": 0.75, "1000 T nm": 49.0}}, "longitudinal_mean": {"r²SCAN": {"100 T nm": 0.14, "1000 T nm": 4.2}, "PBEsol": {"100 T nm": 0.14, "1000 T nm": 4.7}, "LAK": {"100 T nm": 0.13, "1000 T nm": 3.3}, "HSE06": {"100 T nm": 0.14, "1000 T nm": 4.8}, "r²SCAN with spin–orbit coupling": {"100 T nm": 0.14, "1000 T nm": 4.2}}}, "Fermi_surface": {"r²SCAN": {"rho_lambda_1e-16_ohm_m2": 22.4, "mean_speed_1e5_m_s": 6.48, "ballistic_conductance_1e15_S_m2": {"(001)": 0.325, "(110)": 0.338, "(111)": 0.335}}, "PBEsol": {"rho_lambda_1e-16_ohm_m2": 21.5, "mean_speed_1e5_m_s": 6.17, "ballistic_conductance_1e15_S_m2": {"(001)": 0.338, "(110)": 0.352, "(111)": 0.349}}, "LAK": {"rho_lambda_1e-16_ohm_m2": 24.5, "mean_speed_1e5_m_s": 6.42, "ballistic_conductance_1e15_S_m2": {"(001)": 0.298, "(110)": 0.309, "(111)": 0.307}}, "HSE06": {"rho_lambda_1e-16_ohm_m2": 21.2, "mean_speed_1e5_m_s": 7.2, "ballistic_conductance_1e15_S_m2": {"(001)": 0.344, "(110)": 0.358, "(111)": 0.355}}, "r²SCAN with spin–orbit coupling": {"rho_lambda_1e-16_ohm_m2": 22.6, "mean_speed_1e5_m_s": 6.45, "ballistic_conductance_1e15_S_m2": {"(001)": 0.323, "(110)": 0.336, "(111)": 0.333}}}, "at_0_K": {"Hall_coefficient_1e-10_m3_C": {"r²SCAN": {"equal_mean_free_paths": -6.2, "equal_relaxation_times": -12.0}}, "largest_change_of_a_component_with_finer_meshes_and_sheets_in_r²SCAN": {"equal_mean_free_paths": {"1e-10_m3_C": 0.002, "percent_of_the_largest_component": 0.0}, "equal_relaxation_times": {"1e-10_m3_C": 0.018, "percent_of_the_largest_component": 0.2}}}, "copper_calculated_likewise": {"Hall_coefficient_at_295_K_1e-10_m3_C": {"with_the_phonons'_scattering": {"r²SCAN": -0.399, "PBEsol": -0.389, "RPBE": -0.477}, "equal_mean_free_paths": {"r²SCAN": -0.357, "PBEsol": -0.358, "LAK": -0.35, "HSE06": -0.375}, "equal_relaxation_times": {"r²SCAN": -0.452, "PBEsol": -0.453, "LAK": -0.444, "HSE06": -0.472}}, "transverse_magnetoresistance_at_100_T_nm_percent": {"r²SCAN": 0.027, "PBEsol": 0.027, "LAK": 0.027, "HSE06": 0.028}}, "structure_in_r²SCAN": {"conventional_cell": {"lengths_A": [3.755, 3.755, 3.755], "angles_deg": [90.0, 90.0, 90.0]}, "primitive_vectors_A": [[3.755, 0.0, 0.0], [0.0, 3.755, 0.0], [0.0, 0.0, 3.755]], "fractional_sites": [["Y", 0.0, 0.0, 0.0], ["In", 0.5, 0.5, 0.5]]}, "run_times": ["r²SCAN relaxation of the crystal, with a search for lower electronic states, in our DFT code (2 atoms): 24 s on 32 vCPUs (AMD EPYC 9755).", "r²SCAN Fermi sheets at 295 K, with their orbits in a magnetic field, in our DFT code (2 atoms): 22 s on 16 vCPUs (AMD EPYC).", "r²SCAN Fermi sheets at 0 K, with their orbits in a magnetic field, in our DFT code, 2 runs (2 atoms): 5 to 9 s each on 16 vCPUs (AMD EPYC).", "PBEsol Fermi sheets at 295 K, with their orbits in a magnetic field, in our DFT code (2 atoms): 22 s on 16 vCPUs (Intel Xeon).", "LAK Fermi sheets at 295 K, with their orbits in a magnetic field, in our DFT code (2 atoms): 16 s on 16 vCPUs (Intel Xeon).", "HSE06 Fermi sheets at 295 K, with their orbits in a magnetic field, in our DFT code (2 atoms): 16 s on 16 vCPUs (AMD EPYC).", "r²SCAN with spin–orbit coupling Fermi sheets at 295 K, with their orbits in a magnetic field, in our DFT code (2 atoms): 71 s on 16 vCPUs (Intel Xeon).", "r²SCAN phonons and their Hall coefficient, in our DFT code (2 atoms): 322 s on 32 vCPUs (Intel Xeon).", "PBEsol relaxation of the crystal, with a search for lower electronic states, in our DFT code (2 atoms): 12 s on 32 vCPUs (AMD EPYC).", "PBEsol phonons and their Hall coefficient, in our DFT code (2 atoms): 103 s on 32 vCPUs (AMD EPYC).", "RPBE relaxation of the crystal, with a search for lower electronic states, in our DFT code (2 atoms): 52 s on 32 vCPUs (Intel Xeon).", "RPBE phonons and their Hall coefficient, in our DFT code (2 atoms): 87 s on 32 vCPUs (AMD EPYC)."]}